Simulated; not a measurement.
{"material": "amorphous SiO₂/largely crystalline HfO₂ with an oxide layer of 75% Pb and 25% Cs", "family": "dipole layers between amorphous silica and largely crystalline hafnia", "design": {"dopant": "Cs", "codopant": "Pb", "share": 75}, "added_cations_1e14_per_cm2": {"Cs": 1.81, "Pb": 5.44}, "method": "Learned potentials made this structure. NEP89 quenched the two films, and PET-MAD relaxed them, and then, with every mass set to 25 u, melted the middle of the stack at 5000 K, held it at 3200 K for 4.5 ps, cooled it to 1400 K in 9 ps and then to 100 K, and relaxed it. r²SCAN at 500 eV (PAW, Γ point, dipole correction) then relaxed it for up to 12 steps, towards 0.12 eV/Å. Atoms tagged 0 stayed where the potentials put them, and those tagged 2 moved as one body. The undoped stacks' and crystalline oxides' values were calculated beforehand in the DFT code, with the same PAW files. A threshold shift is the vacuum step of a blank, which is the same stack with a layer of HfO₂, less this stack's.", "check_against_measurements": "This method missed its check: for six elements, differences between mean shifts were 0.32 V off, where 0.25 was allowed and predicting no change gives 0.44. That supports a large change's direction, and not its size. The other quantities are unchecked. No measured shift was compared for Cs. No measured shift was compared for Pb.", "limits": "There is no silicon channel, gate metal or fixed charge, and the layer was put at the interface by hand. The potentials have no explicit long-range electrostatics. PET-MAD's energies favour large dipoles more than r²SCAN's do, so it probably exaggerates differences between layers. The slab's free faces can set its gap. The melt's height is fixed by an assumed volume for each oxide, which the added thickness mostly repeats.", "note": "This is one small glass. Its step scatters from glass to glass by 0.6 to 1.2 V, depending on the layer, so only the mean of many is a prediction. A state's shares are as the DFT code divides it among the atoms, and another division would give other shares.", "zero_of_the_shifts": "The blank only adds HfO₂ to HfO₂, which should shift nothing, yet its vacuum step lies 0.26 ± 0.05 V from that of the stack with no layer, for an unknown cause. So the zero of these shifts is unsure by about that much, and those from the blank were mostly more negative than the measured ones.", "threshold_shift_of_all_cells_V": {"mean": -1.32, "standard_error": 0.08, "cells": 127, "mean_from_the_stack_with_no_layer": -1.052}, "r2SCAN": {"vacuum_step_hafnia_less_silica_eV": -0.034, "slab_gap_eV": 2.919, "highest_filled_state_shares": {"Si": 0.0, "O": 0.72, "Hf": 0.03, "Cs": 0.0, "Pb": 0.24}, "lowest_empty_state_shares": {"Si": 0.02, "O": 0.35, "Hf": 0.02, "Cs": 0.02, "Pb": 0.59}, "threshold_shift_V": -1.37, "largest_force_left_eV_per_angstrom": 0.778, "dopants": {"Cs": {"effective_coordination_number": 5.34, "oxygen_bond_angstrom": 3.018, "share_of_its_oxygens_on_Si": 0.42, "share_of_its_oxygens_on_Hf": 0.58}, "Pb": {"effective_coordination_number": 3.28, "oxygen_bond_angstrom": 2.283, "share_of_its_oxygens_on_Si": 0.2, "share_of_its_oxygens_on_Hf": 0.8}}, "Si_O_Si_bridges": 47, "oxygens_on_one_Si": 3, "O_O_bonds": 0}, "structure_from_the_learned_potentials": {"cell_angstrom": [10.5, 10.5, 30.0], "elements": "Si O Si O O Si Si O Si O O O O Si O Si O O O O Si O Si O O Si Si Si O O O O Si O O Si O O O Si O O O Si O Si O O O O O O O Si Si O O O O O O O Si Si Si O Si O O Si O O O Hf O O O Hf Hf O Hf O O O O O O O O O O Hf O O O Hf O O O Hf O O O O O Hf O O O Hf O Hf O Hf Hf O Hf O O O O O Hf Hf O Hf Hf O O O Hf O Hf Hf O O Hf O O O Hf O Hf Hf Cs Cs O Pb O O O Pb Pb Pb Pb O Pb O O", "tags": "000011000110111111111010000111101010110101001101010011001110000000001100122111212212122122211111112122112221221221221211122211112212211221222111111111111111111", "positions_angstrom": [[4.75, 7.036, 8.755], [2.42, 5.132, 6.009], [0.911, 1.338, 6.274], [9.968, 1.146, 5.505], [8.422, 0.656, 12.115], [7.359, 5.684, 9.413], [4.015, 5.354, 6.387], [6.361, 6.863, 8.965], [9.177, 10.267, 5.938], [10.304, 8.134, 10.034], [5.755, 0.497, 11.957], [8.077, 5.046, 8.108], [2.192, 3.728, 12.725], [4.341, 0.611, 11.145], [6.516, 4.548, 10.233], [0.233, 8.162, 11.606], [3.102, 4.351, 10.343], [9.81, 7.109, 12.43], [4.565, 0.72, 9.548], [2.181, 8.803, 9.392], [1.689, 4.642, 9.57], [4.184, 5.686, 7.996], [2.979, 8.42, 10.74], [8.884, 2.545, 8.22], [4.571, 6.675, 5.599], [6.017, 2.934, 6.362], [1.333, 4.062, 6.603], [7.083, 1.304, 11.481], [1.838, 7.793, 11.753], [7.41, 7.982, 12.69], [3.546, 9.746, 11.488], [9.097, 10.41, 7.578], [0.599, 3.542, 12.254], [2.568, 8.235, 5.618], [3.62, 1.973, 11.602], [8.727, 3.839, 7.247], [0.072, 9.719, 12.107], [7.065, 1.267, 9.86], [7.56, 3.459, 6.157], [8.189, 6.712, 12.101], [10.188, 4.301, 6.61], [7.346, 5.365, 12.638], [1.618, 2.688, 5.768], [0.97, 7.788, 8.971], [1.393, 6.218, 9.221], [9.973, 0.644, 11.585], [4.386, 8.223, 7.695], [0.309, 1.886, 12.192], [6.209, 0.022, 7.614], [9.886, 0.73, 9.992], [0.701, 8.116, 7.436], [10.209, 9.089, 5.418], [0.573, 4.086, 10.669], [3.474, 3.595, 11.729], [6.171, 10.5, 5.984], [0.667, 1.459, 7.874], [8.326, 6.378, 10.504], [4.863, 4.24, 12.286], [4.137, 7.385, 10.246], [5.818, 1.536, 5.523], [7.659, 10.104, 5.408], [1.819, 3.884, 8.124], [4.148, 8.184, 6.072], [5.887, 1.155, 8.724], [1.2, 8.951, 6.132], [4.926, 4.071, 5.97], [9.696, 1.158, 8.464], [5.078, 9.391, 5.483], [10.17, 4.147, 13.381], [6.438, 4.28, 11.833], [1.77, 10.483, 6.144], [5.759, 2.565, 7.933], [6.875, 1.0, 17.295], [4.338, 2.488, 24.168], [0.338, 9.492, 22.579], [6.188, 3.674, 15.799], [1.471, 7.777, 20.973], [5.376, 9.368, 20.392], [7.004, 7.738, 23.065], [6.636, 9.388, 18.76], [4.341, 5.986, 24.166], [3.195, 0.738, 24.589], [1.51, 9.682, 18.91], [5.637, 7.736, 24.537], [4.283, 4.451, 20.249], [0.34, 5.99, 22.579], [5.589, 9.49, 22.581], [4.17, 9.874, 18.652], [0.386, 4.238, 24.534], [8.114, 2.488, 22.776], [8.117, 5.988, 22.774], [8.034, 4.22, 19.016], [6.722, 5.847, 18.812], [9.582, 4.473, 20.27], [1.474, 2.369, 18.914], [2.723, 4.04, 19.01], [6.449, 2.938, 18.811], [4.224, 0.624, 20.882], [8.445, 4.238, 24.587], [0.491, 6.037, 20.461], [5.586, 2.489, 22.58], [3.197, 7.739, 24.588], [1.463, 0.77, 20.982], [4.036, 2.234, 18.968], [0.335, 2.487, 22.576], [9.59, 2.487, 24.164], [3.194, 4.239, 24.592], [3.614, 3.999, 17.209], [5.636, 4.237, 24.537], [9.593, 9.487, 24.167], [6.738, 0.83, 20.711], [9.59, 5.987, 24.164], [0.388, 0.739, 24.536], [5.612, 6.068, 20.469], [1.753, 4.238, 23.063], [2.867, 9.489, 22.777], [7.996, 0.711, 19.058], [5.589, 5.988, 22.58], [9.31, 9.785, 18.649], [1.557, 5.675, 18.786], [1.542, 4.141, 20.935], [8.447, 0.74, 24.592], [4.34, 9.488, 24.166], [7.003, 0.738, 23.066], [8.59, 4.79, 17.13], [2.777, 0.691, 19.468], [5.485, 9.988, 17.0], [9.085, 2.424, 18.843], [2.864, 2.489, 22.778], [2.868, 5.987, 22.777], [5.371, 2.524, 20.511], [5.637, 0.74, 24.538], [1.753, 0.737, 23.062], [5.199, 2.677, 17.14], [6.699, 7.779, 20.99], [8.115, 9.488, 22.783], [1.755, 7.738, 23.063], [4.354, 7.589, 19.993], [8.446, 7.735, 24.591], [0.388, 7.739, 24.535], [7.003, 4.238, 23.063], [6.8, 4.202, 20.952], [0.114, 9.444, 20.338], [0.047, 2.473, 20.417], [1.852, 2.015, 15.522], [8.313, 2.106, 14.967], [9.672, 7.531, 19.979], [2.859, 7.857, 18.174], [4.273, 8.473, 16.256], [4.4, 1.044, 16.324], [8.627, 6.729, 15.105], [10.21, 5.383, 15.524], [5.021, 8.224, 14.239], [6.683, 5.746, 16.192], [8.325, 7.819, 18.248], [7.041, 2.796, 12.102], [8.597, 8.826, 14.436], [6.6, 9.291, 15.324], [9.497, 0.715, 20.665]]}, "structure_after_r2SCAN": {"cell_angstrom": [10.5, 10.5, 30.0], "elements": "Si O Si O O Si Si O Si O O O O Si O Si O O O O Si O Si O O Si Si Si O O O O Si O O Si O O O Si O O O Si O Si O O O O O O O Si Si O O O O O O O Si Si Si O Si O O Si O O O Hf O O O Hf Hf O Hf O O O O O O O O O O Hf O O O Hf O O O Hf O O O O O Hf O O O Hf O Hf O Hf Hf O Hf O O O O O Hf Hf O Hf Hf O O O Hf O Hf Hf O O Hf O O O Hf O Hf Hf Cs Cs O Pb O O O Pb Pb Pb Pb O Pb O O", "tags": "000011000110111111111010000111101010110101001101010011001110000000001100122111212212122122211111112122112221221221221211122211112212211221222111111111111111111", "positions_angstrom": [[4.75, 7.036, 8.755], [2.42, 5.132, 6.009], [0.911, 1.338, 6.274], [9.968, 1.146, 5.505], [8.361, 0.612, 12.1], [7.352, 5.662, 9.455], [4.015, 5.354, 6.387], [6.361, 6.863, 8.965], [9.177, 10.267, 5.938], [10.279, 8.14, 9.99], [5.684, 0.586, 11.954], [8.077, 5.046, 8.108], [2.048, 3.731, 12.69], [4.284, 0.628, 11.127], [6.381, 4.527, 10.151], [0.199, 8.172, 11.561], [3.042, 4.326, 10.34], [9.841, 7.133, 12.4], [4.551, 0.744, 9.537], [2.171, 8.823, 9.369], [1.653, 4.638, 9.556], [4.184, 5.686, 7.996], [2.962, 8.42, 10.71], [8.884, 2.545, 8.22], [4.571, 6.675, 5.599], [6.017, 2.934, 6.362], [1.333, 4.062, 6.603], [7.045, 1.314, 11.46], [1.815, 7.819, 11.718], [7.348, 8.036, 12.342], [3.552, 9.725, 11.473], [9.097, 10.41, 7.578], [0.488, 3.557, 12.167], [2.568, 8.235, 5.618], [3.402, 1.897, 11.56], [8.727, 3.839, 7.247], [0.069, 9.747, 12.063], [7.067, 1.231, 9.843], [7.56, 3.459, 6.157], [8.159, 6.621, 12.292], [10.188, 4.301, 6.61], [6.999, 5.388, 12.613], [1.618, 2.688, 5.768], [0.97, 7.788, 8.971], [1.393, 6.222, 9.212], [9.906, 0.645, 11.557], [4.386, 8.223, 7.695], [0.193, 1.906, 12.175], [6.209, 0.022, 7.614], [9.859, 0.726, 9.977], [0.701, 8.116, 7.436], [10.209, 9.089, 5.418], [0.501, 4.054, 10.578], [3.332, 3.526, 11.721], [6.171, 10.5, 5.984], [0.667, 1.459, 7.874], [8.315, 6.178, 10.644], [4.755, 4.073, 12.244], [4.104, 7.371, 10.227], [5.818, 1.536, 5.523], [7.659, 10.104, 5.408], [1.819, 3.884, 8.124], [4.148, 8.184, 6.072], [5.887, 1.155, 8.724], [1.2, 8.951, 6.132], [4.926, 4.071, 5.97], [9.696, 1.158, 8.464], [5.078, 9.391, 5.483], [9.973, 4.236, 13.17], [6.298, 4.234, 11.746], [1.77, 10.483, 6.144], [5.759, 2.565, 7.933], [6.578, 0.978, 16.51], [3.97, 2.505, 23.364], [-0.03, 9.509, 21.776], [6.116, 3.639, 15.087], [1.116, 7.795, 20.144], [4.993, 9.381, 19.622], [6.636, 7.755, 22.261], [6.26, 9.423, 18.014], [3.972, 6.004, 23.363], [2.827, 0.756, 23.786], [1.14, 9.719, 18.075], [5.269, 7.753, 23.734], [3.903, 4.443, 19.486], [-0.028, 6.007, 21.775], [5.22, 9.508, 21.777], [3.785, 9.898, 17.855], [0.017, 4.255, 23.73], [7.746, 2.505, 21.972], [7.748, 6.005, 21.97], [7.667, 4.246, 18.302], [6.319, 5.829, 18.024], [9.212, 4.484, 19.538], [1.118, 2.406, 18.112], [2.388, 4.069, 18.186], [6.12, 2.908, 18.05], [3.841, 0.663, 20.083], [8.076, 4.255, 23.783], [0.127, 6.05, 19.67], [5.217, 2.506, 21.777], [2.828, 7.756, 23.785], [1.092, 0.779, 20.171], [3.674, 2.252, 18.128], [-0.033, 2.504, 21.773], [9.221, 2.504, 23.36], [2.825, 4.256, 23.788], [3.477, 4.239, 16.504], [5.267, 4.254, 23.733], [9.224, 9.504, 23.364], [6.363, 0.839, 19.956], [9.221, 6.004, 23.361], [0.02, 0.756, 23.733], [5.214, 6.069, 19.68], [1.385, 4.255, 22.26], [2.498, 9.506, 21.973], [7.624, 0.727, 18.322], [5.22, 6.005, 21.776], [8.942, 9.803, 17.87], [1.168, 5.68, 17.971], [1.179, 4.169, 20.127], [8.078, 0.757, 23.788], [3.972, 9.505, 23.362], [6.635, 0.755, 22.262], [8.385, 4.944, 16.477], [2.403, 0.737, 18.669], [5.112, 10.078, 16.253], [8.719, 2.454, 18.068], [2.495, 2.506, 21.975], [2.499, 6.004, 21.974], [4.989, 2.531, 19.717], [5.268, 0.757, 23.735], [1.384, 0.754, 22.258], [4.898, 2.794, 16.34], [6.315, 7.788, 20.175], [7.747, 9.506, 21.98], [1.386, 7.755, 22.259], [3.97, 7.606, 19.188], [8.078, 7.752, 23.787], [0.019, 7.756, 23.732], [6.634, 4.255, 22.259], [6.43, 4.229, 20.155], [-0.251, 9.473, 19.543], [-0.307, 2.509, 19.625], [1.626, 0.282, 14.695], [8.596, 2.274, 14.925], [9.269, 7.56, 19.26], [2.464, 7.889, 17.427], [3.64, 8.826, 15.35], [4.16, 1.177, 15.482], [8.4, 6.693, 14.195], [10.125, 5.614, 15.056], [4.676, 7.895, 13.743], [6.508, 5.712, 15.382], [7.916, 7.813, 17.546], [7.07, 2.823, 12.004], [8.227, 9.008, 14.09], [6.214, 9.004, 14.877], [9.132, 0.741, 19.884]]}, "run_times": ["melt and quench of 2 cells with the learned potential PET-MAD, 64 runs (159 atoms): 3,173 to 6,071 s each on 4 vCPUs (AMD EPYC).", "r²SCAN relaxation, 127 runs (159 atoms): 117 to 1,198 s each on 16 vCPUs (AMD EPYC, Intel Xeon).", "HSE06 single point, 4 runs (159 atoms): 474 to 796 s each on 16 vCPUs (AMD EPYC, Intel Xeon)."]}